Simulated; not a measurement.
{"formula": "Ba2CaCu2HgO6", "space_group": "P4/mmm", "property": "band gap", "method": {"name": "HSE06, without phonons or spin–orbit coupling, but for the values that name the coupling", "program": "our DFT code", "known_error": "In our tests on nine magnetic oxides of copper, HSE06's gap was always wider than the measured one, by 1.4 eV on average."}, "notes": ["Whether the gap is direct is judged in the zone of the magnetic cell, which is twice as large as the crystal's primitive cell and folds its bands.", "That is with the moments along c, and is only an estimate, since a magnet's band edges may be other states in the two methods.", "The remaining notes are on the crystal's structure and ground state.", "r²SCAN can choose the wrong magnetic order, or give one to a crystal that really has none."], "structure": {"cell": {"a": 3.863, "c": 12.823}, "sites": [["Ba", "2g", 0, 0, 0.2706], ["Ca", "1a", 0, 0, 0], ["Cu", "2h", 0.5, 0.5, 0.1169], ["Hg", "1d", 0.5, 0.5, 0.5], ["O", "2h", 0.5, 0.5, 0.346], ["O", "4i", 0, 0.5, 0.1214]], "relaxed_in": "r²SCAN", "starting_structure": "a calculated one from the Materials Project"}, "values": {"band_gap_eV": 1.49, "gap_type": "indirect", "least_direct_gap_eV": 2.39, "band_gap_with_spin_orbit_eV": 1.48, "sizes_of_the_largest_moments_within_atomic_spheres_μB": {"Cu": 0.65}}, "ground_state": {"method": "r²SCAN", "program": "our DFT code", "energy_above_hull_meV_per_atom": 0, "band_gap_eV": 0.29, "band_gap_with_spin_orbit_eV": 0.28, "magnetic_order": "antiferromagnetic"}, "repeats": [{"of": "relaxation and ground state", "report": ["VASP relaxed Ba₂CaCu₂HgO₆ again in r²SCAN, from our DFT code's structure but with its own starting spins, with VASP's own PAW files and energies of the elements. Our DFT code's values are in brackets.", "It has space group P4/mmm, with a = 3.864 Å (3.863 Å), c = 12.826 Å (12.823 Å), and no atom shifted by more than 0.002 Å within the cell.", "Formation energy: −1.895 eV per atom (−1.889).", "Volume: 15.96 Å³ per atom (15.95).", "Gap in HSE06: 1.54 eV (1.49).", "Gap in r²SCAN: 0.28 eV (0.29).", "Net moment: 0.00 μB per formula unit (0.00).", "Largest site moment: 0.47 μB (0.47).", "Magnetism: antiferromagnetic, with no net moment. Spins are opposed in all of the Cu–Cu pairs at 3.00 Å and in all at 3.86 Å. The spins form (112) layers 1.2 to 1.3 Å apart, two up and two down. The pairs that O bridges at over 140° are Cu–O–Cu at 3.86 Å (177°), all opposed. The moments within atomic spheres, whose radii are about 0.4 of each atom's shortest bond and so grow with it, are Cu ±0.47 μB.", "This is the lowest state found from 15 collinear starts. On the structure relaxed from parallel spins, rougher runs with fewer k-points give the states these energies in meV per Cu, by the share of Cu–Cu pairs that are opposed: this order (all at 2.98 Å, all at 3.86 Å and all at 9.87 Å), −51; all at 2.98 Å, all at 3.86 Å and none at 9.87 Å, −50; none at 2.98 Å, all at 3.86 Å and none at 9.87 Å, −48; none at 2.98 Å, all at 3.86 Å and all at 9.87 Å, −46; parallel (0.2 μB on Cu), 0. With each relaxed and with the full k-points, this state lies 42 meV per Cu below the state without moments. The list leaves out further states, from +2.3 up.", "For the gap, VASP ran HSE06 on a coarse k-mesh. Its gap is corrected by the change in our DFT code's from that mesh to the ground state's, which is −0.03 eV."], "run_times": {"this_calculation": ["The learned potential PET-OMat, finite-difference Hessian to precondition DFT's relaxation, 4 runs: from 7 s (12 atoms) to 11 s (24 atoms) on 4 vCPUs, summing to 35 s.", "Our DFT code, HSE06 single point with band energies (24 atoms, 4 k-points, bands at 2 k-points, spin-polarised): 23 s on 16 vCPUs (AMD EPYC)."]}}, {"of": "a hybrid functional", "report": ["VASP repeated HSE06 on the ground state's structure, at the same band edges, and found a gap of 1.53 eV. It ran on a coarse k-mesh. Its gap is corrected by the change in our DFT code's from that mesh to a finer one, which is −0.03 eV and is included in that figure.", "Moments in HSE06: Cu 0.67 (0.47 before) μB, with a net moment of 0.00 μB per formula unit."], "run_times": {"this_calculation": ["Our DFT code, HSE06 single point with band energies (24 atoms, 4 k-points, bands at 2 k-points, spin-polarised): 23 s on 16 vCPUs (AMD EPYC)."]}}], "notes_on_the_results": {"notes": ["The gap with spin–orbit coupling is HSE06's, less the 0.01 eV that the coupling takes from the gap in r²SCAN on this structure."]}, "run_times": {"this_property": ["Our DFT code, HSE06 single point with band energies, 2 runs (24 atoms, 16 k-points, spin-polarised): 65 s (bands at 3 k-points) and 71 s (bands at 4 k-points) on 16 vCPUs (AMD EPYC)."]}}